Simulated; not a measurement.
{"formula": "Tb2FeGa8", "space_group": "P4/mmm", "property": "altermagnetism and spin splitting", "method": {"name": "r²SCAN", "program": "our DFT code", "known_error": "Its classing of a given order agreed with a second analysis for all 137 antiferromagnets in our tests, so it is as sure as the calculated order and structure."}, "notes": ["In the calculated order, spins are opposed in all of the Fe–Fe pairs at 4.22 Å and in none at 5.97 Å. The real crystal's pattern can be another.", "The class leaves out the moments of the 4f electrons that are held in the core, and so holds only while those have no order of their own.", "The remaining notes are on the crystal's structure and ground state.", "Tb is calculated as trivalent, with its 4f electrons held in the core, so their moment and levels are left out. Its PAW file is pslibrary's, regenerated with an added f projector that was set by agreement with VASP.", "r²SCAN puts the magnetic metals Cr, Fe and Co too low in energy beside many of their compounds, so one that has been made can seem unstable, most of all where that element is among its competing phases.", "r²SCAN can give a metal moments that are too large, or that the real one lacks, and can choose the wrong order."], "structure": {"cell": {"a": 4.221, "c": 11.127}, "sites": [["Tb", "2g", 0, 0, 0.3075], ["Fe", "1a", 0, 0, 0], ["Ga", "2e", 0, 0.5, 0.5], ["Ga", "2h", 0.5, 0.5, 0.3059], ["Ga", "4i", 0, 0.5, 0.1169]], "relaxed_in": "r²SCAN", "starting_structure": "a calculated one from the Materials Project"}, "values": {"is_altermagnet_without_4f_moments": false, "largest_spin_moment_within_a_sphere_without_4f_moments_μB": 2.05}, "ground_state": {"method": "r²SCAN", "program": "our DFT code", "energy_above_hull_meV_per_atom": 20, "magnetic_order_without_4f_moments": "antiferromagnetic"}, "notes_on_the_results": {"notes": ["It isn't an altermagnet, since a translation takes one spin's atoms to the other's, which makes the two spins' bands the same at every k-point. None of the orders that were searched is one."]}}